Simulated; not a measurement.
{"formula": "Ag2AuGa", "space_group": "P4/mmm", "property": "Mössbauer parameters", "of": {"nucleus": "197Au"}, "method": {"name": "r²SCAN", "program": "dft", "known_error": "Those of linear gold(I) were 11 to 38% too small, and those of square-planar gold(III) up to 1.9 mm/s off, most of all where the measured one is near zero."}, "notes": ["Spin–orbit coupling is left out, which can move the gradients at and beside Au. In our tests it moved some heavy elements' by next to nothing, and Bi's in Bi₂Se₃ by over half."], "values": {"sites": {"Au": {"isomer_shift_mm_per_s": null, "quadrupole_splitting_mm_per_s": -1.13, "Vzz_1e21_V_per_m2": -10.6, "asymmetry": 0, "Vzz_axis": "along c"}}}, "structure": {"cell": {"a": 3.975, "c": 4.302}, "sites": [["Ag", "2e", 0, 0.5, 0.5], ["Au", "1a", 0, 0, 0], ["Ga", "1c", 0.5, 0.5, 0]], "relaxed_in": "r²SCAN", "starting_structure": "a calculated one from the Alexandria database"}, "ground_state": {"method": "r²SCAN", "program": "dft", "energy_above_hull_meV_per_atom": 73, "magnetic_order": "none"}, "notes_on_the_results": {"notes": ["The parameters are for atoms at rest. Velocities are for the γ ray of 77.3 keV. The splitting has the sign of eQVzz, for the ground level's tabulated quadrupole moment Q of +547 mb (Stone, IAEA, INDC(NDS)-0833, 2021).", "At Au the isomer shift comes out as +2.04 mm/s.", "By Löwdin's projections in the DFT code, Au's d orbitals hold 9.69 electrons, and dxy + dx²−y² − (dxz + dyz)/2 − dz² is −0.07, with z along the axis of Vzz. These counts move charge from anions to cations, so they compare only between sites with like neighbours, and to about 0.03 electron. A positive imbalance makes Vzz more positive, but uneven p orbitals, which aren't counted, often outweigh it.", "The isomer shift is against a source in Pt, from the density at the nucleus by a straight line that is fitted to the measured shifts of 12 sites. It misses those by nearly a fifth of their range, so the shift isn't given as a value."]}, "run_times": {"this_property": ["r²SCAN single point with electric field gradients (4 atoms, 14,112 k-points): 63 s on 4 vCPUs (Intel Xeon).", "r²SCAN single point with electric field gradients on a coarser k-mesh as a check (4 atoms, 5,780 k-points): 38 s on 4 vCPUs (Intel Xeon).", "r²SCAN single point (4 atoms, 3,136 k-points): 39 s on 4 vCPUs (Intel Xeon).", "Together these used 9.3 vCPU-minutes."]}}